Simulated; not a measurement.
{"formula": "ScZnGaGe", "space_group": "Pmmm", "property": "Bader charges", "method": {"name": "r²SCAN, with Bader's analysis of the density", "program": "our DFT code", "known_error": "In our tests on over 100 crystals, our DFT code's and VASP's mean charges of an element differed by 0.01 e in the median, and by about 0.3 e at most, in perchlorates, where our DFT code's match a calculation with all the electrons."}, "notes": ["A Bader charge is not an oxidation state: in a salt it's usually smaller, and in an alloy it also counts how the atoms share the space.", "Our own script averages the atoms' charges, and gives any maximum of the density on a bond between two like atoms of a non-metal or metalloid to those atoms.", "Electrons between the atoms, as in an electride, count as an atom's unless the density has a maximum there."], "structure": {"cell": {"a": 3.945, "b": 4.006, "c": 4.252}, "sites": [["Sc", "1a", 0, 0, 0], ["Zn", "1g", 0, 0.5, 0.5], ["Ga", "1d", 0.5, 0, 0.5], ["Ge", "1f", 0.5, 0.5, 0]], "relaxed_in": "r²SCAN", "starting_structure": "a calculated one from the Alexandria database"}, "values": {"mean_charges_e": {"Sc": 1.44, "Zn": -0.16, "Ga": -0.39, "Ge": -0.89}, "mean_basin_volumes_Å3": {"Sc": 11.1, "Zn": 16.1, "Ga": 18.5, "Ge": 21.5}}, "ground_state": {"method": "r²SCAN", "program": "our DFT code", "energy_above_hull_meV_per_atom": 54, "magnetic_order": "none"}, "run_times": {"this_property": ["Our DFT code, r²SCAN single point with Bader charges (4 atoms, 3,120 k-points): 38 s on 4 vCPUs (AMD EPYC)."]}}